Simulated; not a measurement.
{"formula": "VCoRhGa", "space_group": "F-43m", "property": "relaxed structure and formation energy", "method": {"name": "r²SCAN", "program": "dft", "known_error": "On magnetic metals in our tests, it missed measured formation enthalpies by 0.08 eV per atom and volumes by 2% on average. Its competing phases and elements may have used any of our builds. Put on one zero, their energies agreed within 0.13 meV per atom in nine of ten, but about one magnetic run in fifty ended in another state."}, "notes": ["A learned potential took the relaxation's first steps, and DFT finished it. No distortion of lower symmetry was looked for, except any that an order of spins or orbitals brings, so the crystal may be unstable against one.", "The hull is built from a list of measured and predicted phases of these elements, in the same method. Most of those were relaxed by a learned potential and then loosely by DFT, which in a few left the potential's cell as it was.", "In our tests the cohesive energies of 22 transition metals missed by 0.4 eV per atom on average, and a compound carries its elements' errors in proportion.", "Our list of phases has no other structure of this formula, so none was compared.", "r²SCAN puts the magnetic metals Cr, Fe and Co too low in energy beside many of their compounds, so one that has been made can seem unstable, most of all where that element is among its competing phases. In our tests, the formation energies of CoSb, Co₂P, Zr₂Co, HfCo₂, FeGe, FeSi and Cr₃Si lay about 0.1 to 0.2 eV per atom above measured ones, but those of Pt's alloys with Cr or Fe (CrPt₃, FePt, FePt₃ and Fe₃Pt) lay about as far below.", "r²SCAN can give a metal moments that are too large, or that the real one lacks, and can choose the wrong order."], "caution": "Some of these results are doubtful; see the notes after them.", "structure": {"cell": {"a": 5.903}, "sites": [["V", "4a", 0, 0, 0], ["Co", "4c", 0.25, 0.25, 0.25], ["Rh", "4d", 0.75, 0.75, 0.75], ["Ga", "4b", 0.5, 0.5, 0.5]], "relaxed_in": "r²SCAN", "before_relaxation": {"source": "a calculated one from the Alexandria database", "space_group": "I-4m2", "cell": {"a": 3.852, "c": 6.954}, "sites": [["V", "2a", 0, 0, 0], ["Co", "2c", 0, 0.5, 0.25], ["Rh", "2d", 0, 0.5, 0.75], ["Ga", "2b", 0, 0, 0.5]]}}, "values": {"formation_energy_eV_per_atom": -0.458, "energy_above_hull_meV_per_atom": 12, "cohesive_energy_eV_per_atom": 4.88, "band_gap_eV": 0.0, "states_at_fermi_level_per_eV_per_atom": 0.13, "unenhanced_sommerfeld_coefficient_mJ_per_K2_per_mol_of_atoms": 0.31, "density_g_per_cm3": 9.12, "volume_Å3_per_atom": 12.85, "magnetic_order": "ferromagnetic", "kind_of_order_is_decided_in_this_method": true, "net_moment_μB_per_formula_unit": 2.0, "dimensions_of_bonding": 3, "is_polar": false, "nearest_neighbours_Å": {"Co–Ga": 2.56, "V–Co": 2.56, "V–Rh": 2.56}, "neighbours": {"V": "4 Rh at 2.56 Å, 4 Co at 2.56 Å and 6 Ga at 2.95 Å", "Co": "4 V at 2.56 Å, 4 Ga at 2.56 Å and 6 Rh at 2.95 Å", "Rh": "4 V at 2.56 Å, 4 Ga at 2.56 Å and 6 Co at 2.95 Å", "Ga": "4 Co at 2.56 Å, 4 Rh at 2.56 Å and 6 V at 2.95 Å"}, "lowest_mixture_of_other_formulas": [{"formula": "Co2VGa", "space_group": "Fm-3m", "share_of_atoms": 0.5, "formation_energy_eV_per_atom": -0.318, "structure_is_from": "the Materials Project"}, {"formula": "Rh2VGa", "space_group": "I4/mmm", "share_of_atoms": 0.5, "formation_energy_eV_per_atom": -0.622, "structure_is_from": "OQMD"}], "energy_above_that_mixture_meV_per_atom": 12}, "notes_on_the_results": {"notes": ["The states at the Fermi level are averaged over about 0.1 eV. Its bands overlap so little that this average may be what gives it most of them, so they and the Sommerfeld coefficient are only rough.", "The crystal's relaxation moved far from the starting structure.", "The crystal's relaxation began in space group I-4m2 with 4 atoms in the primitive cell, and ended within 0.03 Å of the higher symmetry of space group F-43m.", "The formation energy is relative to bcc V, ferromagnetic fcc Co (lower in r²SCAN than its usual form), fcc Rh and α-Ga.", "It has no gap, as the valence and conduction bands overlap, by at least 0.16 eV."]}, "run_times": {"relaxation_and_ground_state": ["The learned potential PET-OMat, first guess at the structure, which DFT may not use (4 atoms): 9 s on 4 vCPUs (AMD EPYC).", "r²SCAN single point, 18 runs: from 6 s (4 atoms, 1,024 k-points, light settings) to 72 s (8 atoms, 432 k-points, spin-polarised, light settings) on 4 vCPUs (AMD EPYC), summing to 5.9 min.", "r²SCAN single point, 5 runs (spin-polarised): from 16 s (8 atoms, 500 k-points, light settings) to 36 s (16 atoms, 256 k-points, light settings) on 16 vCPUs (AMD EPYC), summing to 2.3 min.", "r²SCAN relaxation (4 atoms, 800 k-points, 5 steps): 12 s on 4 vCPUs (AMD EPYC).", "r²SCAN relaxation, 6 runs: from 12 s (8 atoms, 392 k-points, spin-polarised, 2 steps) to 26 s (4 atoms, 16×16×16 k-mesh, spin-polarised, 6 steps) on 16 vCPUs (AMD EPYC), summing to 1.8 min.", "r²SCAN single point with band energies, 3 runs (4 atoms, 16×16×16 k-mesh, spin-polarised): from 20 s (bands at 10 k-points) to 25 s (bands at 145 k-points) on 4 vCPUs (AMD EPYC), summing to 65 s.", "r²SCAN single point with band energies (4 atoms, 16×16×16 k-mesh, bands at 415 k-points, spin-polarised): 17 s on 16 vCPUs (AMD EPYC).", "Together these used 99 vCPU-minutes."]}}